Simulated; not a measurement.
{"property": "hyperfine couplings of a paramagnetic defect, as ESR and ENDOR would see them", "host": "wurtzite AlN", "formula": "AlN", "defect": "an interstitial N next to an interstitial N", "symbol": "N_i–N_i", "charge": -1, "spin_S": "1/2", "method": "Every coupling is calculated by DFT, and not measured, in the plane-wave PAW program VASP 6.6.1 (a patched build), with the tensors as in Szász, Hornos, Marsman and Gali (Phys. Rev. B 88, 075202). Each is under its method's name: the screened hybrid HSE06; DD-PBE0, an unscreened hybrid with a share of 1/ε∞ = 0.236 of exact exchange (with ε∞ from r²SCAN in our DFT code); the meta-GGA r²SCAN; or the GGA PBEsol. With less exact exchange a trapped carrier tends to spread further. The cell has 160 sites, on r²SCAN's lattice from our DFT code, with the Γ point alone, a cutoff of 400 eV and the PAW files Al_GW and N. The starting structure and the spin came from an earlier search over sites, shapes and spins, in r²SCAN and HSE06 in our DFT code. HSE06 relaxed it at that spin, aiming at forces under 0.05 eV/Å. Each method was then made self-consistent at that one structure and spin, from HSE06's orbitals. To show the one k-point's error, which is probably smaller in the hybrids, PBEsol was also run on a 2×2×2 Monkhorst–Pack mesh. The contact term includes VASP's perturbative term for the core's polarisation at N, which VASP finds with a GGA's potential in every method. It leaves out the frozen core's polarisation at Al. The calculation is scalar-relativistic, with no spin–orbit coupling, and so has no g shift and no orbital term. It has no vibrations either. Nuclear spins, moments and abundances are from EasySpin's table, after Stone (IAEA INDC(NDS)-0658 and 0650).", "lab_check": "For nuclei other than transition-metal guests' own, the method passed its check against 73 measured couplings of 45 centres: HSE06's median error in a coupling's size was 7%, with 65 within 30%. DD-PBE0's was 7%, r²SCAN's 10% and PBEsol's 19%. HSE06's median error in 16 measured quadrupole couplings' sizes was 8%, and 58 of 71 centres had the point group of their source's model. Signs weren't checked, and many of the measured values were read from abstracts or from others' tables. Another 8 measured centres have no finished calculation.", "known_error": "In tests in HSE06 on a few centres, the largest coupling of the atom with the most spin changed by up to 7% in a cell twice as large (5 centres, in SiC, AlN, Si₃N₄ and HfO₂), by up to 3% with a higher cutoff and finer grids (9 centres), and by under 1% when relaxed further (10). In the first two of those tests, weaker couplings changed by up to 11% and 6%. All of those were at the Γ point. For five more centres in smaller cells of InGaZnO₄, In₂O₃ and ZnO, three of them at a mean-value point, the higher cutoff and finer grids changed none by over 4%. In narrower gaps the spin reaches further, and the errors are larger: for Se⁺ in Si, in PBEsol, 512 sites on a mesh changed the nearest Si's coupling by about 20%, and a weaker one by over a factor of two. Each PAW file was tested on a few small radicals or free ions, against all-electron X2C in PySCF in the same functional, with the coupling's operator by our own code. Each isotope below has VASP's error in a for the worst test with s-like spin, and for the worst with pure p or d spin, whose a comes from polarisation alone, where there was such a test. Those errors are percentages of the all-electron HSE06 value, and a positive one lies on the side away from zero. With p or d spin, much of r²SCAN's and PBEsol's difference from HSE06 in a is this error in the core's treatment, so b and the atoms' spins compare the functionals more fairly. The field gradients weren't tested in that way. Quadrupole couplings of B, Zn, Ga, Ge and In may be somewhat off. Searching 61 defects again, with three times the random moves, found a lower state at 7 of their 183 stable charges (4%).", "definitions": "Couplings are for H = S·A·I, with the state's whole spin S, and include the sign of the isotope's magnetic moment. The isotropic part a is the contact term. The axial part b is half of the dipolar principal value of largest size, so an axial tensor has a + 2b along its axis and a − b across it. At g = 2, 28.0 MHz splits a line by 1 mT. Vzz is the electric field gradient's principal value of largest size, and η is |Vxx − Vyy|/|Vzz|. In the methods other than HSE06, b and Vzz are from the principal values whose axes lie nearest to HSE06's. An atom's spin is the net spin, in electrons, of all the space that is nearer to it than to any other atom, so a vacancy's is shared among its neighbours. The parts by angular momentum are those within its PAW sphere, which misses much of a diffuse orbital and can take in some of a neighbour's. Places are in Å from the defect's middle. They and the axes are in the Cartesian frame of the primitive cell below. A small v is a vacancy.", "notes": ["The quadrupole coupling of Al may be somewhat too small, through its PAW file."], "structure_in_HSE06": {"in_words": "One N lies between the sites, with 1 N at 1.33 Å and 3 Al at 1.90 to 2.04 Å. One N lies 0.91 Å from a 4-fold site of N, with 2 N at 1.33 to 1.43 Å and 2 Al at 1.80 to 2.04 Å. Those two atoms are 1.33 Å apart. Of the host's other atoms, these have drawn apart: N–Al from 1.89 to 2.94 Å.", "atoms_as_element_x_y_z_spin": ["N -0.36 0.11 -0.55 0.48", "N 0.36 -0.11 0.55 0.21", "N 1.04 -1.34 0.35 0.04", "Al 0.92 1.45 1.25 0.01", "Al -0.57 1.83 -1.32 0.00", "Al 0.90 -0.88 -1.58 0.01", "Al -2.02 -0.75 -1.37 0.01", "Al -0.67 -1.78 1.09 0.02", "N 1.07 1.04 -2.12 0.10", "N -2.24 -0.85 0.56 0.05", "N -0.66 2.20 0.62 0.00", "N -2.18 1.04 -2.05 0.00", "Al -2.10 1.02 1.07 0.00", "N -0.63 -1.84 -2.18 0.00"]}, "spin_on_all_atoms_by_element": {"HSE06": {"Al": 0.08, "N": 0.92}, "DD-PBE0": {"Al": 0.08, "N": 0.92}, "r²SCAN": {"Al": 0.09, "N": 0.91}, "PBEsol": {"Al": 0.11, "N": 0.89}, "PBEsol on the mesh": {"Al": 0.11, "N": 0.89}}, "isotopes": {"¹⁴N": {"I": "1", "γ/2π_MHz/T": 3.078, "Q_barn": 0.02044, "natural_abundance_percent": 99.632, "tests_on_radicals": {"with s-like spin": {"all_electron_a_in_HSE06_MHz": 127, "VASP's_error_percent": {"HSE06": 2, "r²SCAN": 13, "PBEsol": 5}}, "with pure p spin": {"all_electron_a_in_HSE06_MHz": 26.2, "VASP's_error_percent": {"HSE06": 6, "r²SCAN": 67, "PBEsol": 22}}, "VASP's_error_in_b_in_HSE06_percent": 3}}, "²⁷Al": {"I": "5/2", "γ/2π_MHz/T": 11.103, "Q_barn": 0.1466, "natural_abundance_percent": 100.0, "tests_on_radicals": {"with s-like spin": {"all_electron_a_in_HSE06_MHz": 640, "VASP's_error_percent": {"HSE06": -1, "r²SCAN": -5, "PBEsol": 0}}, "with pure p spin": {"all_electron_a_in_HSE06_MHz": -118, "VASP's_error_percent": {"HSE06": 4, "r²SCAN": 11, "PBEsol": -4}}, "VASP's_error_in_b_in_HSE06_percent": 0}}}, "about_the_shells": "No symmetry was imposed on the runs. The approximate point group has those of the crystal's operations that keep the nearby atoms within 0.07 Å (0.2 Å in a flexible network, if its bonds match), and the main spins and their couplings within 15%, in HSE06 or on a mesh if one was run. Spins and tensors are averaged over it, since the supercell and its k-point often have less symmetry than the defect. Where they split like nuclei by more than that, the group found is too low. A shell is the nuclei of one element that lie about as far from the defect's middle and whose principal values match within about 5% of the largest, by symmetry or by chance. Its values are their mean, and its place, neighbours and axis are those of one of them. Only the defect's own atoms, those with the most spin and the most strongly coupled are given, and none that lies nearly as close to the defect's image in the next cell. The values are for one frozen structure, whose spin can be gathered on fewer atoms than ESR finds. A real centre that hops or tunnels between like distortions shows their average, and one on another of the host's sites may differ.", "approximate_point_group": "C1", "shells": [{"nucleus": "¹⁴N", "count": 1, "role": "the defect's own and the one with the most spin in HSE06", "place_Å": "-0.36 0.11 -0.55", "neighbours": "1 N at 1.33 Å and 3 Al at 1.90 to 2.04 Å", "spin_on_each_atom": {"HSE06": 0.476, "DD-PBE0": 0.474, "r²SCAN": 0.462, "PBEsol": 0.413, "PBEsol on the mesh": 0.414}, "spin_in_its_sphere_in_HSE06": {"s": 0.012, "p": 0.352}, "isotropic_a_MHz": {"HSE06": 16.5, "DD-PBE0": 15.8, "r²SCAN": 28.7, "PBEsol": 9.33, "PBEsol on the mesh": 9.3}, "core's_part_of_a_in_HSE06_MHz": -27.8, "axial_b_MHz": {"HSE06": 28.3, "DD-PBE0": 28.2, "r²SCAN": 28.0, "PBEsol": 24.1, "PBEsol on the mesh": 24.1}, "principal_values_in_HSE06_MHz": [73.1, -12.3, -11.3], "axis_of_b_in_HSE06": "0.77 0.43 -0.47", "quadrupole_coupling_eQVzz/h_MHz": {"HSE06": -5.3, "DD-PBE0": -5.29, "r²SCAN": -5.29, "PBEsol": -4.79, "PBEsol on the mesh": -4.77}, "η_in_HSE06": 0.42}, {"nucleus": "¹⁴N", "count": 1, "role": "the defect's own", "place_Å": "0.36 -0.11 0.55", "from_the_nearest_atom_with_the_most_spin_Å": 1.33, "neighbours": "2 N at 1.33 to 1.43 Å and 2 Al at 1.80 to 2.04 Å", "spin_on_each_atom": {"HSE06": 0.211, "DD-PBE0": 0.211, "r²SCAN": 0.207, "PBEsol": 0.207, "PBEsol on the mesh": 0.209}, "spin_in_its_sphere_in_HSE06": {"s": 0.005, "p": 0.136}, "isotropic_a_MHz": {"HSE06": 5.97, "DD-PBE0": 5.68, "r²SCAN": 10.1, "PBEsol": 1.7, "PBEsol on the mesh": 1.84}, "core's_part_of_a_in_HSE06_MHz": -11.8, "axial_b_MHz": {"HSE06": 12.5, "DD-PBE0": 12.5, "r²SCAN": 12.3, "PBEsol": 11.6, "PBEsol on the mesh": 11.8}, "principal_values_in_HSE06_MHz": [30.9, -6.98, -6.05], "axis_of_b_in_HSE06": "0.72 0.47 -0.52", "quadrupole_coupling_eQVzz/h_MHz": {"HSE06": 4.16, "DD-PBE0": 4.16, "r²SCAN": 4.21, "PBEsol": 3.92, "PBEsol on the mesh": 3.91}, "η_in_HSE06": 0.65}, {"nucleus": "¹⁴N", "count": 1, "place_Å": "1.07 1.04 -2.12", "from_the_nearest_atom_with_the_most_spin_Å": 2.32, "neighbours": "4 Al at 1.84 to 2.00 Å", "spin_on_each_atom": {"HSE06": 0.101, "DD-PBE0": 0.101, "r²SCAN": 0.106, "PBEsol": 0.107, "PBEsol on the mesh": 0.106}, "spin_in_its_sphere_in_HSE06": {"s": 0.01, "p": 0.068}, "isotropic_a_MHz": {"HSE06": 26.4, "DD-PBE0": 26.3, "r²SCAN": 28.3, "PBEsol": 24.3, "PBEsol on the mesh": 24.2}, "core's_part_of_a_in_HSE06_MHz": -4.85, "axial_b_MHz": {"HSE06": 5.24, "DD-PBE0": 5.22, "r²SCAN": 5.5, "PBEsol": 5.29, "PBEsol on the mesh": 5.21}, "principal_values_in_HSE06_MHz": [36.9, 21.3, 21.1], "axis_of_b_in_HSE06": "0.65 0.41 -0.64", "quadrupole_coupling_eQVzz/h_MHz": {"HSE06": 0.6, "DD-PBE0": 0.59, "r²SCAN": 0.58, "PBEsol": 0.52, "PBEsol on the mesh": 0.52}, "η_in_HSE06": 0.75}, {"nucleus": "²⁷Al", "count": 1, "place_Å": "0.92 1.45 1.25", "from_the_nearest_atom_with_the_most_spin_Å": 2.58, "neighbours": "4 N at 1.80 to 1.86 Å", "spin_on_each_atom": {"HSE06": 0.013, "DD-PBE0": 0.013, "r²SCAN": 0.013, "PBEsol": 0.015, "PBEsol on the mesh": 0.015}, "spin_in_its_sphere_in_HSE06": {"s": 0.003, "p": 0.004, "d": 0.004}, "isotropic_a_MHz": {"HSE06": 27.3, "DD-PBE0": 27.7, "r²SCAN": 29.0, "PBEsol": 33.9, "PBEsol on the mesh": 33.6}, "axial_b_MHz": {"HSE06": 2.85, "DD-PBE0": 2.87, "r²SCAN": 2.84, "PBEsol": 2.95, "PBEsol on the mesh": 2.97}, "principal_values_in_HSE06_MHz": [33.0, 24.8, 24.1], "axis_of_b_in_HSE06": "0.03 0.76 0.65", "quadrupole_coupling_eQVzz/h_MHz": {"HSE06": 5.82, "DD-PBE0": 5.81, "r²SCAN": 5.45, "PBEsol": 5.44, "PBEsol on the mesh": 5.34}, "η_in_HSE06": 0.76}, {"nucleus": "²⁷Al", "count": 1, "place_Å": "0.90 -0.88 -1.58", "from_the_nearest_atom_with_the_most_spin_Å": 1.91, "neighbours": "5 N at 1.90 to 2.00 Å", "spin_on_each_atom": {"HSE06": 0.007, "DD-PBE0": 0.008, "r²SCAN": 0.007, "PBEsol": 0.009, "PBEsol on the mesh": 0.01}, "spin_in_its_sphere_in_HSE06": {"s": 0.001, "p": 0.004, "d": 0.003}, "isotropic_a_MHz": {"HSE06": 9.67, "DD-PBE0": 10.1, "r²SCAN": 11.7, "PBEsol": 16.1, "PBEsol on the mesh": 16.0}, "axial_b_MHz": {"HSE06": 3.9, "DD-PBE0": 3.9, "r²SCAN": 3.7, "PBEsol": 3.6, "PBEsol on the mesh": 3.65}, "principal_values_in_HSE06_MHz": [17.5, 6.28, 5.27], "axis_of_b_in_HSE06": "-0.55 0.29 0.78", "quadrupole_coupling_eQVzz/h_MHz": {"HSE06": -9.73, "DD-PBE0": -9.74, "r²SCAN": -9.5, "PBEsol": -9.76, "PBEsol on the mesh": -9.7}, "η_in_HSE06": 0.94}, {"nucleus": "¹⁴N", "count": 1, "place_Å": "-2.24 -0.85 0.56", "from_the_nearest_atom_with_the_most_spin_Å": 2.39, "neighbours": "4 Al at 1.82 to 1.95 Å", "spin_on_each_atom": {"HSE06": 0.054, "DD-PBE0": 0.054, "r²SCAN": 0.056, "PBEsol": 0.057, "PBEsol on the mesh": 0.056}, "spin_in_its_sphere_in_HSE06": {"s": 0.003, "p": 0.035}, "isotropic_a_MHz": {"HSE06": 7.54, "DD-PBE0": 7.49, "r²SCAN": 9.23, "PBEsol": 6.84, "PBEsol on the mesh": 7.09}, "core's_part_of_a_in_HSE06_MHz": -2.65, "axial_b_MHz": {"HSE06": 2.98, "DD-PBE0": 2.97, "r²SCAN": 3.07, "PBEsol": 2.93, "PBEsol on the mesh": 2.83}, "principal_values_in_HSE06_MHz": [13.5, 4.63, 4.5], "axis_of_b_in_HSE06": "-0.46 -0.31 0.83", "quadrupole_coupling_eQVzz/h_MHz": {"HSE06": -1.1, "DD-PBE0": -1.1, "r²SCAN": -1.12, "PBEsol": -1.07, "PBEsol on the mesh": -1.07}, "η_in_HSE06": 0.4}, {"nucleus": "²⁷Al", "count": 1, "place_Å": "-2.02 -0.75 -1.37", "from_the_nearest_atom_with_the_most_spin_Å": 2.04, "neighbours": "5 N at 1.93 to 2.04 Å", "spin_on_each_atom": {"HSE06": 0.015, "DD-PBE0": 0.015, "r²SCAN": 0.014, "PBEsol": 0.017, "PBEsol on the mesh": 0.017}, "spin_in_its_sphere_in_HSE06": {"s": -0.001, "p": 0.005, "d": 0.007}, "isotropic_a_MHz": {"HSE06": -8.13, "DD-PBE0": -7.77, "r²SCAN": -4.88, "PBEsol": 0.58, "PBEsol on the mesh": 0.82}, "axial_b_MHz": {"HSE06": 3.8, "DD-PBE0": 3.8, "r²SCAN": 3.59, "PBEsol": 3.53, "PBEsol on the mesh": 3.56}, "principal_values_in_HSE06_MHz": [-12.1, -11.8, -0.53], "axis_of_b_in_HSE06": "0.87 0.42 0.26", "quadrupole_coupling_eQVzz/h_MHz": {"HSE06": -1.99, "DD-PBE0": -1.99, "r²SCAN": -1.91, "PBEsol": -1.75, "PBEsol on the mesh": -1.76}, "η_in_HSE06": 0.83}, {"nucleus": "²⁷Al", "count": 1, "place_Å": "-3.76 -1.70 1.09", "from_the_nearest_atom_with_the_most_spin_Å": 4.18, "neighbours": "4 N at 1.82 to 1.90 Å", "spin_on_each_atom": {"HSE06": 0.006, "DD-PBE0": 0.006, "r²SCAN": 0.006, "PBEsol": 0.007, "PBEsol on the mesh": 0.007}, "spin_in_its_sphere_in_HSE06": {"s": 0.001, "p": 0.003, "d": 0.002}, "isotropic_a_MHz": {"PBEsol": 8.11, "PBEsol on the mesh": 12.0}, "axial_b_MHz": {"HSE06": 1.65, "DD-PBE0": 1.65, "r²SCAN": 1.75, "PBEsol": 1.75, "PBEsol on the mesh": 1.68}, "principal_values_in_HSE06_MHz": [10.0, 5.15, 4.97], "axis_of_b_in_HSE06": "0.91 0.40 -0.08", "quadrupole_coupling_eQVzz/h_MHz": {"HSE06": -5.11, "DD-PBE0": -5.12, "r²SCAN": -5.03, "PBEsol": -5.05, "PBEsol on the mesh": -5.06}, "η_in_HSE06": 0.6}], "agreement_between_methods": {"about": "Each is against HSE06. The overlap is 1 − Σ|s − s′|/Σ(|s| + |s′|) over all atoms, and is 1 where their spins are the same. The counts and the mean are over the shells above that have a principal value of 5 MHz or more in HSE06, and the mean is of the changes' sizes, in the principal value whose axis lies nearest to that of HSE06's largest. DD-PBE0 has nearly HSE06's share of exact exchange in this host, so their agreement is little test.", "DD-PBE0": {"overlap_of_the_atoms'_spins": 1.0, "shells_with_the_same_sign_of_a": "8 of 8", "same_strongest_shell": true, "mean_change_in_the_largest_principal_value_percent": 1}, "r²SCAN": {"overlap_of_the_atoms'_spins": 0.98, "shells_with_the_same_sign_of_a": "8 of 8", "same_strongest_shell": true, "mean_change_in_the_largest_principal_value_percent": 14}, "PBEsol": {"overlap_of_the_atoms'_spins": 0.93, "shells_with_the_same_sign_of_a": "7 of 8", "same_strongest_shell": true, "mean_change_in_the_largest_principal_value_percent": 25}}, "host_crystal": {"space_group": "P6_3mc", "primitive_cell_Å": ["3.1071 0.0000 0.0000", "-1.5536 2.6908 0.0000", "0.0000 0.0000 4.9789"], "supercell_matrix": [[-4, 0, 0], [1, -2, 2], [2, 5, 0]], "nearest_image_Å": 12.4}, "run_times": ["a rough start in PBEsol or PBEsol+U, an HSE06 relaxation, and the couplings in HSE06 and then in the three other methods, and in PBEsol on a mesh, in VASP (162 atoms): 5,261 s on 16 vCPUs (AMD EPYC)."]}